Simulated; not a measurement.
{"formula": "RbK2TlCl4", "space_group": "P2/m", "property": "relaxed structure and formation energy", "method": {"name": "r²SCAN+rVV10", "program": "our DFT code"}, "notes": ["A learned potential took the relaxation's first steps, and DFT finished it. No distortion of lower symmetry was looked for, except any that an order of spins or orbitals brings, so the crystal may be unstable against one.", "The values with spin–orbit coupling rest on a further run, with no atom moved. All the others leave it out. In our tests on six compounds, our DFT code and VASP differed by 0.01 eV per atom on average in the coupling's effect on the formation energy.", "The hull is built from a list of measured and predicted phases of these elements, in the same method. Most of those were relaxed by a learned potential and then loosely by DFT, which in a few left the potential's cell as it was.", "Without spin–orbit coupling, which lowers free atoms of Tl, Pb, Bi and Po, the cohesive energy is too high.", "A label such as K1 counts that element's sites, in the structure's order.", "The formation energy is relative to bcc Rb, bcc K, hcp Tl and Cl₂ molecules.", "Our list of phases has no other structure of this formula, so none was compared.", "Without spin–orbit coupling, the gap in r²SCAN+rVV10 of a halide of Tl or Pb is typically about 10% too narrow.", "With spin–orbit coupling a gap in r²SCAN+rVV10 is usually too narrow, so it needn't be nearer the real one than the gap without."], "structure": {"cell": {"a": 7.736, "b": 4.471, "c": 7.815, "beta": 109.26}, "sites": [["Rb", "1a", 0, 0, 0], ["K", "1f", 0, 0.5, 0.5], ["K", "1g", 0.5, 0, 0.5], ["Tl", "1e", 0.5, 0.5, 0], ["Cl", "2m", 0.2483, 0, 0.7388], ["Cl", "2n", 0.2565, 0.5, 0.2623]], "relaxed_in": "r²SCAN+rVV10", "before_relaxation": {"source": "a calculated one from the Alexandria database", "space_group": "P2/m", "cell": {"a": 7.933, "b": 4.585, "c": 7.959, "beta": 109.37}, "sites": [["Rb", "1a", 0, 0, 0], ["K", "1f", 0, 0.5, 0.5], ["K", "1g", 0.5, 0, 0.5], ["Tl", "1e", 0.5, 0.5, 0], ["Cl", "2m", 0.2488, 0, 0.7405], ["Cl", "2n", 0.256, 0.5, 0.2607]]}}, "values": {"formation_energy_eV_per_atom": -2.006, "energy_above_hull_meV_per_atom": 12, "cohesive_energy_eV_per_atom": 3.29, "band_gap_eV": 4.49, "gap_is_direct": false, "least_direct_gap_eV": 4.53, "density_g_per_cm3": 3.32, "volume_Å3_per_atom": 31.89, "magnetic_order": "none", "formation_energy_with_spin_orbit_eV_per_atom": -1.984, "band_gap_with_spin_orbit_eV": 4.23, "least_direct_gap_with_spin_orbit_eV": 4.27, "dimensions_of_bonding": 3, "is_polar": false, "nearest_neighbours_Å": {"K–Cl": 3.11, "Tl–Cl": 3.21, "Rb–Cl": 3.23}, "neighbours": {"Rb": "6 Cl at 3.23 Å [RbCl₆ octahedron]", "K1": "6 Cl at 3.13 Å [KCl₆ octahedron]", "K2": "6 Cl at 3.11 Å [KCl₆ octahedron]", "Tl": "6 Cl at 3.21 Å [TlCl₆ octahedron]", "Cl1": "3 K (1 at 3.11 and 2 at 3.13 Å), 2 Tl at 3.21 Å and 1 Rb at 3.23 Å", "Cl2": "3 K (2 at 3.11 and 1 at 3.13 Å), 1 Tl at 3.21 Å and 2 Rb at 3.23 Å"}, "lowest_mixture_of_other_formulas": [{"formula": "KCl", "space_group": "Fm-3m", "share_of_atoms": 0.5, "formation_energy_eV_per_atom": -2.288, "structure_is_from": "the Materials Project"}, {"formula": "RbCl", "space_group": "Pm-3m", "share_of_atoms": 0.25, "formation_energy_eV_per_atom": -2.282, "structure_is_from": "the Materials Project"}, {"formula": "TlCl", "space_group": "Pm-3m", "share_of_atoms": 0.25, "formation_energy_eV_per_atom": -1.214, "structure_is_from": "the Materials Project"}], "energy_above_that_mixture_meV_per_atom": 12}, "notes_on_the_results": {"notes": ["Through its 6 Cl, Tl shares edges with 2 Tl. That count leaves out Rb and K.", "The RbCl in the mixture lies 5 meV per atom below its usual form, which is in space group Fm-3m (COD 9009736).", "No moments survive from a start with parallel spins.", "The band gap is indirect, from the zone-boundary point k = (0, 0, 0.5) to the zone-boundary point k = (0.5, 0, 0). The least direct gap lies at the zone-boundary point k = (0.5, 0, 0). Here k is in the reciprocal axes of the conventional cell."], "on_the_method": {"known_error": "On compounds with a large volume per atom in our tests, it missed measured formation enthalpies by 0.06 eV per atom and volumes by 1.7% on average. Its competing phases and elements may have used any of our builds. Put on one zero, their energies agreed within 0.13 meV per atom in nine of ten, but about one magnetic run in fifty ended in another state."}}, "run_times": {"relaxation_and_ground_state": ["The learned potential PET-MAD, first guess at the structure, which DFT may not use (8 atoms): 12 s on 4 vCPUs (AMD EPYC).", "Our DFT code, r²SCAN+rVV10 single point, 2 runs (8 atoms, 32 k-points): 5 s and 6 s (spin-polarised) on 4 vCPUs (AMD EPYC).", "Our DFT code, r²SCAN+rVV10 relaxation (8 atoms, 32 k-points, 6 steps): 8 s on 4 vCPUs (AMD EPYC).", "Our DFT code, r²SCAN+rVV10 relaxation (8 atoms, 144 k-points, 2 steps): 6 s on 16 vCPUs (AMD EPYC).", "Our DFT code, r²SCAN+rVV10 single point with band energies (8 atoms, 36 k-points, bands at 96 k-points): 8 s on 16 vCPUs (AMD EPYC).", "Our DFT code, r²SCAN+rVV10 single point with band energies (8 atoms, 36 k-points, bands at 21 k-points): 7 s on 4 vCPUs (AMD EPYC).", "Our DFT code, r²SCAN+rVV10+SOC single point with band energies, 2 runs (8 atoms, 32 k-points): 5 s (bands at 11 k-points) and 8 s (with a search for the band edges over many further k-points) on 16 vCPUs (AMD EPYC).", "Together these used 9.7 vCPU-minutes."]}}